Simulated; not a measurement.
{"material": "amorphous Si₁O₁.₇₁N₀.₁₉ on monolayer WS₂", "family": "amorphous insulators on monolayer channels", "design": {"channel": "WS2", "host": "Si", "guest": null, "share": 0.2, "nitrogen": 0.1}, "what": "one periodic stack of amorphous Si₁O₁.₇₁N₀.₁₉ and monolayer WS₂, with two interfaces", "formula": "W12H8N8O80S24Si44", "method": "A stack is periodic, with one perfect trigonal prismatic sheet of 12 formula units between the two faces of a film of the insulator. The film was melted and quenched alone by the learned potential PET-MAD, with every mass set to 25 u, and four hydrogens on each face, which extra anions balance (two H₂O in an oxide). Restraints kept it within 21 Å, the anions apart, and each hydrogen on an anion near its face. That potential, with D3's dispersion, laid the sheet on the film and set the stack's height. Then r²SCAN+rVV10 relaxed its atoms for up to about eight steps at Γ, and r²SCAN at one other k-point lined up the sheet and the film's middle by the potentials at their atoms. The insulator's edges are medians over 6 cells of the glass alone, which PET-MAD quenched and r²SCAN relaxed. They are from PBE0 with 1/ε∞ of exact exchange, in one snapshot of PET-MAD's zero-point and 300 K vibrations. The sheet is cut from the 2H crystal, as r²SCAN+rVV10 relaxes that. Its edges are the free sheet's in HSE06, each moved as spin–orbit coupling moves r²SCAN's. The code is our DFT code, but for the crystal, the spin–orbit shifts and the glass's ε∞, which are VASP's.", "check_against_measurements": {"summary": "This method failed its check, against 20 barriers for holes by photoemission on MoS₂ and WS₂ of one or more layers. A change of insulator was 1.31 eV off (root mean square), where 0.5 was allowed and predicting no change gives 1.28. The values were 1.0 eV off, and the worst, one each of TiO₂ and ZnO, 2.5 eV. Three changes of channel on silica were 0.95 eV off, against 0.57. Six conduction edges by internal photoemission were from 0.4 eV too low to 1.4 eV too high. These figures are from before hydrogen was tethered to the anions in the melt. The channel's gap, which the barrier for electrons subtracts, is unchecked, as are the density, the permittivity and the bonds.", "properties": {}}, "caveats": ["The barriers rest on the dipoles of the film's faces, which the potential and the assumed amount of hydrogen set, and the standard errors leave that out. The potential feels no long-range field, and nothing keeps a film unpolarised. So a stack's barriers are for the film's middle, between faces whose own can differ by 2 eV. An insulator that is grown on a sheet may meet it quite differently, and its screening of the sheet's gap isn't included.", "A stack has a gap if r²SCAN gives it over 0.3 eV at its one k-point. The others are averaged in, and the mean is unsound if they are the majority.", "By our own rule, a cell is partly crystallised if its cations' strongest Bragg peak is over half a perfect crystal's. Glassy ones have 0.15 to 0.4 of it, and some lie between.", "The hybrid's gaps of these glasses can miss those of real films by about 2 eV either way. Silica's is 9.9 eV against a measured 8.9 (Afanas'ev and Stesmans, 2000).", "The quick quench leaves defects in some films, such as molecules of water, or silicon with under four anions."], "against_photoemission": "This very pair wasn't compared. In the check's SiO₂ on monolayer WS₂, the barrier for holes is 0.97 eV above one group's measured value. In the check's SiO₂ on multilayer WS₂, the insulator's conduction edge over the channel's valence edge is 0.59 eV above one group's measured value, and the barrier for holes is 0.85 eV above one group's measured value. Nitrogen moves the valence edge, and this design may miss by another amount.", "this_stack": {"electron_barrier_ev": 4.102, "hole_barrier_ev": 2.355, "r2scan_gap_at_one_k_point_ev": 1.85}, "mean_of_all_stacks": {"electron_barrier_ev": 2.929, "hole_barrier_ev": 3.527, "percent_with_a_gap": 87.5}, "partly_crystallised": false, "strongest_bragg_peak_of_the_cations": 0.279, "closest_pair_across_without_hydrogen": {"atoms": "S–O", "angstrom": 2.95}, "hydrogens_on_no_anion": 0, "oxygens_with_two_or_more_hydrogens": 1, "silicons_with_under_four_anions": 1, "quench_ps": 13.8, "structure_from_learned_potential": {"lattice_angstrom": [[10.97, 0.0, 0.0], [-5.485, 9.5, 0.0], [0.0, 0.0, 27.343]], "sites_fractional": [["W", 0.1451, 0.6579, 0.0609], ["S", 0.8094, 0.3234, 0.0052], ["S", 0.811, 0.324, 0.1184], ["W", 0.3107, 0.9904, 0.0606], ["S", 0.9774, 0.6561, 0.0038], ["S", 0.9785, 0.6582, 0.1182], ["W", 0.1455, 0.1577, 0.061], ["S", 0.8111, 0.8242, 0.004], ["S", 0.8121, 0.8246, 0.1169], ["W", 0.3115, 0.4912, 0.0611], ["S", 0.9784, 0.1586, 0.0044], ["S", 0.9779, 0.1584, 0.1176], ["W", 0.4771, 0.8233, 0.0605], ["S", 0.1449, 0.491, 0.004], ["S", 0.1447, 0.4916, 0.1183], ["W", 0.4779, 0.3247, 0.061], ["S", 0.1449, 0.9914, 0.0035], ["S", 0.145, 0.9911, 0.118], ["W", 0.6437, 0.6566, 0.0612], ["S", 0.3118, 0.3248, 0.0039], ["S", 0.3116, 0.3247, 0.1182], ["W", 0.8108, 0.9913, 0.0608], ["S", 0.4784, 0.6571, 0.0039], ["S", 0.4779, 0.6586, 0.1183], ["W", 0.6435, 0.1571, 0.0613], ["S", 0.3114, 0.8239, 0.0034], ["S", 0.3119, 0.8248, 0.1179], ["W", 0.8112, 0.4912, 0.0615], ["S", 0.4785, 0.1583, 0.0038], ["S", 0.4767, 0.1576, 0.1179], ["W", 0.9795, 0.8244, 0.0606], ["S", 0.6454, 0.4912, 0.0043], ["S", 0.6444, 0.4907, 0.1185], ["W", 0.9781, 0.3254, 0.0611], ["S", 0.6446, 0.9913, 0.0038], ["S", 0.6427, 0.9898, 0.1174], ["O", 0.7854, 0.6775, 0.494], ["Si", 0.2026, 0.9152, 0.6333], ["O", 0.4256, 0.7992, 0.4955], ["O", 0.7644, 0.5718, 0.8357], ["O", 0.9306, 0.3941, 0.9102], ["O", 0.7317, 0.5493, 0.7401], ["Si", 0.8454, 0.5612, 0.2867], ["O", 0.0013, 0.0045, 0.5178], ["Si", 0.3286, 0.7103, 0.7644], ["Si", 0.6616, 0.0571, 0.2416], ["Si", 0.5144, 0.4097, 0.3891], ["O", 0.8243, 0.8694, 0.7503], ["O", 0.7999, 0.2811, 0.8263], ["Si", 0.1304, 0.161, 0.7297], ["O", 0.1269, 0.2348, 0.4667], ["N", 0.456, 0.8821, 0.3217], ["Si", 0.8261, 0.017, 0.7356], ["Si", 0.0591, 0.1022, 0.6439], ["O", 0.2013, 0.9043, 0.6933], ["O", 0.8964, 0.6435, 0.3382], ["Si", 0.3405, 0.5285, 0.4158], ["N", 0.8293, 0.2677, 0.545], ["O", 0.6284, 0.8131, 0.4415], ["O", 0.2913, 0.0108, 0.3566], ["O", 0.1281, 0.7498, 0.616], ["Si", 0.3595, 0.9708, 0.3117], ["Si", 0.8276, 0.996, 0.8447], ["Si", 0.5854, 0.2714, 0.262], ["O", 0.9738, 0.7625, 0.7814], ["Si", 0.5935, 0.864, 0.4925], ["O", 0.5122, 0.2623, 0.3897], ["O", 0.9006, 0.021, 0.4311], ["O", 0.8037, 0.0678, 0.2163], ["O", 0.4225, 0.7136, 0.8914], ["O", 0.107, 0.3644, 0.5453], ["Si", 0.6758, 0.1663, 0.516], ["Si", 0.2098, 0.3606, 0.5046], ["O", 0.4683, 0.7416, 0.7941], ["O", 0.9509, 0.3777, 0.6201], ["Si", 0.5382, 0.1536, 0.4231], ["O", 0.3852, 0.0274, 0.4422], ["O", 0.4249, 0.2406, 0.6122], ["O", 0.986, 0.1532, 0.6027], ["O", 0.4593, 0.1305, 0.2885], ["O", 0.3598, 0.9971, 0.6139], ["N", 0.9711, 0.0927, 0.6988], ["O", 0.4912, 0.3503, 0.7007], ["Si", 0.3089, 0.6475, 0.5162], ["O", 0.0672, 0.8162, 0.5341], ["O", 0.5503, 0.4826, 0.3353], ["Si", 0.9183, 0.2919, 0.8649], ["O", 0.3622, 0.775, 0.7086], ["O", 0.6737, 0.8632, 0.8566], ["O", 0.1685, 0.648, 0.5306], ["O", 0.1086, 0.6202, 0.3434], ["O", 0.1847, 0.2953, 0.7653], ["O", 0.7071, 0.0945, 0.2983], ["O", 0.512, 0.646, 0.2719], ["O", 0.9024, 0.5836, 0.4253], ["O", 0.9948, 0.6048, 0.2583], ["O", 0.9238, 0.5119, 0.7791], ["Si", 0.5164, 0.1594, 0.6062], ["O", 0.2664, 0.8147, 0.7801], ["Si", 0.5247, 0.7229, 0.8465], ["O", 0.6778, 0.0309, 0.4935], ["O", 0.9343, 0.9334, 0.8397], ["Si", 0.7152, 0.702, 0.5428], ["O", 0.7381, 0.3897, 0.2872], ["O", 0.3749, 0.6328, 0.3742], ["O", 0.457, 0.0446, 0.7324], ["O", 0.5436, 0.8867, 0.2349], ["N", 0.2752, 0.5182, 0.472], ["O", 0.9104, 0.5524, 0.5661], ["O", 0.9661, 0.3239, 0.7479], ["Si", 0.0418, 0.0661, 0.4629], ["O", 0.8608, 0.8714, 0.2249], ["Si", 0.8487, 0.6042, 0.7837], ["Si", 0.9641, 0.9023, 0.7838], ["O", 0.8189, 0.7668, 0.4032], ["O", 0.6494, 0.8029, 0.5343], ["Si", 0.6124, 0.1185, 0.7075], ["O", 0.6309, 0.5094, 0.4275], ["Si", 0.425, 0.4924, 0.5736], ["Si", 0.5701, 0.5328, 0.2793], ["Si", 0.3836, 0.3104, 0.655], ["Si", 0.2378, 0.9637, 0.4122], ["O", 0.8438, 0.7909, 0.5795], ["Si", 0.1113, 0.3852, 0.7796], ["Si", 0.1498, 0.6808, 0.287], ["N", 0.2178, 0.2023, 0.6755], ["O", 0.7428, 0.6233, 0.2649], ["O", 0.1436, 0.0249, 0.4338], ["Si", 0.6224, 0.9936, 0.3448], ["Si", 0.6085, 0.3831, 0.7408], ["O", 0.134, 0.7961, 0.4084], ["Si", 0.7684, 0.8819, 0.4083], ["O", 0.5374, 0.3653, 0.7953], ["Si", 0.3168, 0.8932, 0.7261], ["O", 0.5916, 0.5569, 0.5642], ["O", 0.2769, 0.6581, 0.2651], ["O", 0.5514, 0.3845, 0.8923], ["O", 0.644, 0.236, 0.4673], ["O", 0.2186, 0.5462, 0.7677], ["O", 0.3674, 0.3966, 0.4077], ["O", 0.5227, 0.3804, 0.2488], ["Si", 0.9678, 0.2786, 0.5786], ["Si", 0.4465, 0.759, 0.2761], ["O", 0.2204, 0.8526, 0.2816], ["N", 0.8722, 0.1278, 0.8858], ["Si", 0.8293, 0.391, 0.5869], ["Si", 0.5935, 0.4738, 0.8415], ["Si", 0.0133, 0.6604, 0.38], ["O", 0.6096, 0.086, 0.3879], ["Si", 0.0685, 0.6859, 0.5624], ["N", 0.6928, 0.2837, 0.7356], ["O", 0.674, 0.3385, 0.604], ["O", 0.8451, 0.0769, 0.7926], ["O", 0.5305, 0.5783, 0.8452], ["O", 0.7162, 0.9204, 0.3578], ["O", 0.1124, 0.0331, 0.7651], ["O", 0.6325, 0.1839, 0.2224], ["N", 0.0895, 0.9797, 0.6145], ["Si", 0.002, 0.9029, 0.5612], ["Si", 0.7875, 0.6332, 0.4385], ["O", 0.6942, 0.0297, 0.7167], ["Si", 0.84, 0.343, 0.7704], ["O", 0.0709, 0.3669, 0.8372], ["O", 0.3399, 0.3638, 0.534], ["O", 0.5979, 0.123, 0.6501], ["O", 0.5425, 0.1171, 0.5512], ["O", 0.3888, 0.4477, 0.6302], ["O", 0.3743, 0.6063, 0.5623], ["H", 0.8525, 0.126, 0.1882], ["H", 0.8314, 0.9476, 0.2263], ["H", 0.8475, 0.8424, 0.1896], ["H", 0.8074, 0.7827, 0.2453], ["H", 0.8755, 0.1115, 0.9219], ["H", 0.8969, 0.4582, 0.9033], ["H", 0.5552, 0.2989, 0.8916], ["H", 0.3439, 0.6224, 0.8987]]}, "structure_after_r2scan": {"lattice_angstrom": [[10.97, 0.0, 0.0], [-5.485, 9.5, 0.0], [0.0, 0.0, 27.343]], "sites_fractional": [["W", 0.1106, 0.6903, 0.0618], ["S", 0.7755, 0.3571, 0.0049], ["S", 0.7767, 0.3574, 0.1194], ["W", 0.2768, 0.0232, 0.0616], ["S", 0.9435, 0.6893, 0.0041], ["S", 0.9437, 0.6907, 0.119], ["W", 0.1112, 0.1903, 0.0614], ["S", 0.7763, 0.8566, 0.0041], ["S", 0.7769, 0.8558, 0.1176], ["W", 0.2768, 0.5234, 0.0619], ["S", 0.9445, 0.1917, 0.0047], ["S", 0.9453, 0.1919, 0.1183], ["W", 0.4433, 0.8563, 0.0616], ["S", 0.1106, 0.5239, 0.0044], ["S", 0.1103, 0.5239, 0.1193], ["W", 0.4437, 0.3569, 0.0618], ["S", 0.111, 0.0238, 0.0037], ["S", 0.11, 0.0233, 0.1188], ["W", 0.6089, 0.6887, 0.0615], ["S", 0.2776, 0.3574, 0.0042], ["S", 0.2769, 0.3564, 0.1192], ["W", 0.7771, 0.0244, 0.0615], ["S", 0.4428, 0.6894, 0.0044], ["S", 0.4433, 0.6898, 0.1193], ["W", 0.6099, 0.1902, 0.062], ["S", 0.277, 0.8566, 0.0042], ["S", 0.2772, 0.8569, 0.1192], ["W", 0.7762, 0.5237, 0.0619], ["S", 0.4437, 0.1902, 0.0044], ["S", 0.4431, 0.1899, 0.1193], ["W", 0.9446, 0.8569, 0.061], ["S", 0.6098, 0.5232, 0.0041], ["S", 0.6097, 0.5234, 0.1194], ["W", 0.9436, 0.3582, 0.0617], ["S", 0.6102, 0.0239, 0.0042], ["S", 0.6097, 0.0228, 0.1186], ["O", 0.7981, 0.6759, 0.4934], ["Si", 0.215, 0.91, 0.6335], ["O", 0.4369, 0.7947, 0.495], ["O", 0.774, 0.5888, 0.8306], ["O", 0.9184, 0.3546, 0.914], ["O", 0.7501, 0.5408, 0.7357], ["Si", 0.8514, 0.5511, 0.2868], ["O", 0.013, 0.001, 0.5182], ["Si", 0.3368, 0.7001, 0.7652], ["Si", 0.6593, 0.0452, 0.2416], ["Si", 0.5216, 0.4012, 0.3902], ["O", 0.8409, 0.8609, 0.7472], ["O", 0.8039, 0.2588, 0.8278], ["Si", 0.1453, 0.1586, 0.7293], ["O", 0.1339, 0.2306, 0.4661], ["N", 0.463, 0.8743, 0.3228], ["Si", 0.8403, 0.0083, 0.7346], ["Si", 0.073, 0.0988, 0.6438], ["O", 0.2122, 0.8965, 0.6934], ["O", 0.9024, 0.6342, 0.338], ["Si", 0.3474, 0.5213, 0.4149], ["N", 0.8418, 0.2614, 0.5444], ["O", 0.6373, 0.8059, 0.4409], ["O", 0.2946, 1.0, 0.3571], ["O", 0.1393, 0.7449, 0.6155], ["Si", 0.3652, 0.9612, 0.3128], ["Si", 0.8412, 0.9762, 0.843], ["Si", 0.5884, 0.262, 0.2629], ["O", 0.9935, 0.7544, 0.7751], ["Si", 0.6046, 0.8586, 0.4921], ["O", 0.5168, 0.2527, 0.3909], ["O", 0.9113, 0.0115, 0.4307], ["O", 0.7949, 0.0515, 0.2126], ["O", 0.4326, 0.7136, 0.8879], ["O", 0.1197, 0.3609, 0.5455], ["Si", 0.6877, 0.1597, 0.5158], ["Si", 0.2199, 0.356, 0.5042], ["O", 0.482, 0.732, 0.7912], ["O", 0.9623, 0.3729, 0.6196], ["Si", 0.5467, 0.1457, 0.4237], ["O", 0.3945, 0.0156, 0.4418], ["O", 0.4368, 0.234, 0.6107], ["O", 0.999, 0.1483, 0.6023], ["O", 0.4644, 0.1224, 0.2904], ["O", 0.3729, 0.9909, 0.6147], ["N", 0.986, 0.0907, 0.6984], ["O", 0.5057, 0.3426, 0.6993], ["Si", 0.3205, 0.6433, 0.516], ["O", 0.0783, 0.8113, 0.5336], ["O", 0.5609, 0.475, 0.3364], ["Si", 0.9204, 0.2651, 0.8666], ["O", 0.3621, 0.7569, 0.7084], ["O", 0.6874, 0.8432, 0.8546], ["O", 0.1808, 0.6442, 0.5304], ["O", 0.1157, 0.6135, 0.3443], ["O", 0.1973, 0.2917, 0.7656], ["O", 0.7116, 0.0863, 0.2976], ["O", 0.5189, 0.6377, 0.2735], ["O", 0.9067, 0.5729, 0.425], ["O", 0.0013, 0.5945, 0.2587], ["O", 0.9251, 0.4972, 0.7855], ["Si", 0.5291, 0.1529, 0.606], ["O", 0.2823, 0.8108, 0.7811], ["Si", 0.5331, 0.7114, 0.8444], ["O", 0.6901, 0.0254, 0.4922], ["O", 0.9497, 0.9165, 0.8367], ["Si", 0.7277, 0.6982, 0.5426], ["O", 0.7434, 0.3797, 0.2871], ["O", 0.3797, 0.6228, 0.3724], ["O", 0.4692, 0.0319, 0.7308], ["O", 0.5447, 0.8747, 0.2357], ["N", 0.2849, 0.5138, 0.4714], ["O", 0.9221, 0.5468, 0.5649], ["O", 0.9758, 0.3166, 0.7504], ["Si", 0.0522, 0.0614, 0.4634], ["O", 0.8576, 0.857, 0.2239], ["Si", 0.8617, 0.6001, 0.7809], ["Si", 0.9815, 0.8929, 0.7801], ["O", 0.8241, 0.7564, 0.4016], ["O", 0.6611, 0.7981, 0.5338], ["Si", 0.6257, 0.1098, 0.7071], ["O", 0.6369, 0.5006, 0.429], ["Si", 0.4374, 0.4862, 0.5725], ["Si", 0.5766, 0.524, 0.2804], ["Si", 0.3978, 0.3047, 0.654], ["Si", 0.2456, 0.9557, 0.4132], ["O", 0.8559, 0.7867, 0.5794], ["Si", 0.1191, 0.3751, 0.7827], ["Si", 0.1558, 0.6721, 0.2878], ["N", 0.2322, 0.1997, 0.6751], ["O", 0.7489, 0.6135, 0.2649], ["O", 0.1577, 0.0226, 0.4354], ["Si", 0.6305, 0.9872, 0.3451], ["Si", 0.6239, 0.3764, 0.7391], ["O", 0.1365, 0.7884, 0.4095], ["Si", 0.7774, 0.8742, 0.4078], ["O", 0.5547, 0.3645, 0.7936], ["Si", 0.3268, 0.8821, 0.7257], ["O", 0.6038, 0.5509, 0.5625], ["O", 0.2819, 0.6473, 0.2664], ["O", 0.5875, 0.3859, 0.89], ["O", 0.6526, 0.2289, 0.4677], ["O", 0.2234, 0.5394, 0.7751], ["O", 0.3741, 0.3893, 0.4072], ["O", 0.5264, 0.3713, 0.25], ["Si", 0.9799, 0.2733, 0.5785], ["Si", 0.4508, 0.7481, 0.2781], ["O", 0.227, 0.8438, 0.2819], ["N", 0.8824, 0.1022, 0.8862], ["Si", 0.8414, 0.3858, 0.586], ["Si", 0.6085, 0.4735, 0.8396], ["Si", 0.0187, 0.6524, 0.3805], ["O", 0.6206, 0.0825, 0.3875], ["Si", 0.0796, 0.6812, 0.5621], ["N", 0.7041, 0.2733, 0.7362], ["O", 0.6857, 0.3328, 0.6026], ["O", 0.8605, 0.0639, 0.7922], ["O", 0.5275, 0.561, 0.8462], ["O", 0.7264, 0.9158, 0.3575], ["O", 0.1287, 0.0292, 0.7637], ["O", 0.6309, 0.1727, 0.2227], ["N", 0.1033, 0.9757, 0.6143], ["Si", 0.0147, 0.8987, 0.5613], ["Si", 0.7943, 0.6256, 0.4384], ["O", 0.7078, 0.0212, 0.7162], ["Si", 0.8468, 0.3304, 0.7734], ["O", 0.0745, 0.346, 0.8401], ["O", 0.351, 0.3581, 0.5326], ["O", 0.6128, 0.1193, 0.6497], ["O", 0.5547, 0.1077, 0.5513], ["O", 0.4032, 0.4425, 0.629], ["O", 0.3867, 0.6002, 0.5612], ["H", 0.8739, 0.1431, 0.2053], ["H", 0.8296, 0.9321, 0.2288], ["H", 0.8327, 0.8314, 0.1891], ["H", 0.8093, 0.7672, 0.2446], ["H", 0.8372, 0.0715, 0.9195], ["H", 0.881, 0.4149, 0.906], ["H", 0.5826, 0.2966, 0.8856], ["H", 0.3398, 0.6329, 0.8897]]}, "definitions": "The barrier for holes is the channel's valence edge less the insulator's, and that for electrons is the insulator's conduction edge less the channel's. By our own rule, the glass's valence edge passes over one filled level for every 20 anions, which in oxides usually puts it 0.2 to 0.7 eV under the highest, and with nitrogen can put it further. Its conduction edge passes over up to as many empty levels that are spread over fewer than ten atoms.", "run_times": ["r²SCAN and HSE06 on the channel in our DFT code, 2 runs (3 to 12 atoms): 22 to 28 s each on 16 vCPUs (AMD EPYC, Intel Xeon).", "melt, quench and vibrations of the glass with PET-MAD, 6 runs (119 atoms): 1,652 to 2,579 s each on 4 vCPUs (AMD EPYC).", "r²SCAN relaxation of the glass in our DFT code, 6 runs (119 atoms): 101 to 241 s each on 16 vCPUs (AMD EPYC, Intel Xeon).", "levels of the glass in our DFT code, once with HSE06 and twice with dielectric-dependent PBE0, 6 runs (119 atoms): 208 to 285 s each on 16 vCPUs (AMD EPYC).", "melt and quench of the film with PET-MAD, 16 runs (140 atoms): 854 to 2,602 s each on 4 vCPUs (AMD EPYC, Intel Xeon).", "relaxation of the sheet on the film with PET-MAD and D3, 16 runs (176 atoms): 297 to 1,273 s each on 4 vCPUs (AMD EPYC, Intel Xeon).", "r²SCAN+rVV10 relaxation of the stack in our DFT code, 16 runs (176 atoms): 55 to 198 s each on 16 vCPUs (AMD EPYC)."]}